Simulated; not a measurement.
{"formula": "Ba2MgWO6", "space_group": "Fm-3m", "property": "relaxed structure and ground state", "method": {"name": "PBE", "program": "VASP 6.6.1", "in_general": "The crystal is relaxed with density functional theory in VASP, a plane-wave PAW code, using PBE, a GGA functional, with spin. DFT starts from a learned potential's guess (PET-MAD or PET-OMat) where that lies near the starting structure, and from the starting structure too where the guess goes far. A few collinear magnetic orders are tried wherever a moment survives, and the relaxation keeps the starting symmetry unless such an order lowers it. All this is at 0 K, for perfectly ordered crystals, without zero-point energy, spin–orbit coupling, a Hubbard U or long-range dispersion forces. VASP gives the energies, forces and stresses, and our own optimiser moves the atoms and the cell, with the stress corrected for the finite cutoff."}, "values": {"volume_Å3_per_atom": 13.67, "density_g_per_cm3": 7.03, "formation_energy_eV_per_atom": -2.742, "band_gap_eV": 2.9, "least_direct_gap_eV": 2.95, "magnetic_order": "none"}, "structure": {"cell": {"a": 8.176}, "sites": [["Ba", "8c", 0.25, 0.25, 0.25], ["Mg", "4a", 0, 0, 0], ["W", "4b", 0.5, 0.5, 0.5], ["O", "24e", 0.262, 0, 0]], "relaxed_in": "PBE", "starting_structure": "a measured one from the Crystallography Open Database", "before_relaxation": {"space_group": "Fm-3m", "cell": {"a": 8.108}, "sites": [["Ba", "8c", 0.25, 0.25, 0.25], ["Mg", "4a", 0, 0, 0], ["W", "4b", 0.5, 0.5, 0.5], ["O", "24e", 0.262, 0, 0]]}}, "measured": ["Measured at an unlisted temperature: a = 8.108 Å (Day et al., Journal of Solid State Chemistry, 2011; COD 1563080). The relaxed volume is 2.5% larger. In the measured cell, the relaxed fractional coordinates put every atom within 0.01 Å of its measured place."], "notes_on_the_results": {"notes": ["Relaxed Ba₂MgWO₆: space group Fm-3m, 10 atoms in the primitive cell, 13.67 Å³ per atom, 7.03 g/cm³", "Neighbours: Ba has 12 O at 2.89 Å [BaO₁₂ cuboctahedron]. Mg has 6 O at 2.14 Å [MgO₆ octahedron]. W has 6 O at 1.95 Å [WO₆ octahedron]. O has 1 W at 1.95 Å, 1 Mg at 2.14 Å and 4 Ba at 2.89 Å. The shortest Ba–Mg distance is 3.54 Å and Ba–W 3.54 Å.", "Formation energy: −2.742 eV per atom, from bcc Ba (space group Im-3m), hcp Mg (space group P6_3/mmc), bcc W (space group Im-3m) and O₂ molecules.", "Magnetism: no moments survive from a start with parallel spins.", "Band gap (PBE): 2.90 eV, indirect, from Γ to X. The least direct gap is 2.95 eV, at X."]}, "run_times": {"this_calculation": ["VASP, PBE single point, 2 runs (10 atoms): 30 s (5×5×5 k-mesh) and 31 s (4×4×4 k-mesh, spin-polarised, light settings) on 16 vCPUs (AMD EPYC).", "The learned potential PET-OMat, finite-difference Hessian to precondition DFT's relaxation (10 atoms): 8 s on 4 vCPUs (AMD EPYC).", "VASP, PBE relaxation (10 atoms, 4×4×4 k-mesh, 3 steps): 29 s on 16 vCPUs (AMD EPYC).", "VASP, PBE single point with band energies (10 atoms, 4×4×4 k-mesh, bands at 51 k-points): 54 s on 16 vCPUs (AMD EPYC).", "Together these used 39 vCPU-minutes."]}}